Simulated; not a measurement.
{"fragment": "SiCl3OCH3", "formula": "SiCH3OCl3", "face": "NbSi₂(10-12)", "about": "Part of a network of reactions for the thermal atomic layer deposition of NbSi2 on itself. The slab was cut from the crystal at rev-vdW-DF2's lattice (a = 4.810, c = 6.607 Å), and is 7.6 Å thick, with its lowest 52% of atoms held and Si outermost. In rev-vdW-DF2 it had the lowest surface energy, by only 1 to 3%, of 24 endings of 6 low-index faces that aren't polar, each in its smallest cell, at chemical potentials midway between those of the film's equilibria with its two neighbouring solids. In rev-vdW-DF2's tests of this slab with Cl, CO and an adatom, a finer k-mesh than the energies' moved an energy of adsorption by up to 0.006 eV (0.5%), a wider cell (where the site was the same) by 0.01 eV (1.0%), and more held layers by 0.03 eV (2.5%), where the percentages are of those energies' mean size.", "method": "Plane-wave PAW DFT. rev-vdW-DF2 made the structures and vibrations, from starts that learned potentials proposed, and r²SCAN+rVV10, optB88-vdW and RPBE are single points on those structures. optB88-vdW is close kin to rev-vdW-DF2, so their agreement shows little, and RPBE has no dispersion, so it binds large fragments too weakly. A star marks what is adsorbed. Each fragment is alone in its cell on a clean face, where a film that grows is crowded and rough. Energies are electronic, with no zero-point energy unless they say so. The slab is Nb27Si60, with its lowest 45 atoms held, in a cell of 1.53 nm² by 27.5 Å, with a dipole correction. Its k-mesh is 2×2 shifted for structures and 3×3 shifted for energies, which are extrapolated from a Gaussian smearing of 0.2 eV. Each energy had a search for lower electronic states. rev-vdW-DF2's also tested for a magnet, and the other methods have spin only where it found one. Free molecules and solids were relaxed in rev-vdW-DF2 too, in cells and meshes of their own, and each method has one cutoff for them and the slab. Atoms count as bonded within 1.22 times the sum of their covalent radii plus 0.1 Å, and hollows of different stacking aren't told apart. Wavenumbers are with the slab held still, so by the reduced mass the stretch of a bond to one of its atoms is too low, by up to about half where that atom is much the lighter.", "search": "The learned potential PET-MAD relaxed 112 starts, which were made by bringing the free molecule down onto the face, so a form that lies behind a barrier isn't among them. It then tried 96 changes to the lowest. Another learned potential relaxed 144 more starts. DFT relaxed 5 of the proposed structures.", "known_errors": ["Against 9 binding energies of H, O and small molecules on Ru, Rh and Ir, derived from measurements, the mean absolute error was 0.33 eV (29% of the mean size) in rev-vdW-DF2, 0.49 (43%) in r²SCAN+rVV10, 0.33 (29%) in optB88-vdW and 0.29 (25%) in RPBE. In rev-vdW-DF2, all of them were too strong. RPBE's error is mostly that of NH₃ and two alkanes, which it binds too weakly or not at all. In rev-vdW-DF2, 7 differences between them of over 0.2 eV (0.61 on average) were 25% off, and 100% had the right sign. So rev-vdW-DF2 missed our pass mark (0.2 eV and 25%, with differences under 50% off and 85% right in sign). Trends between faces are barely tested. No measured case had a halogen, a precursor or a large ligand, or was on Mo or a compound.", "A random 75 early fragments were searched again, about three times as hard and from another seed. In rev-vdW-DF2 that found a state over 0.1 eV lower (3% of a mean formation energy) in 6 of them, by at most 0.8 eV. The larger ones among them had had about 50 to 65 starts on PET-MAD, where later ones have 112."], "adsorption_energy_eV": {"reaction": "SiCl3OCH3(g) → SiCl3OCH3*", "rev-vdW-DF2": -0.51, "r²SCAN+rVV10": -0.51, "optB88-vdW": -0.63, "RPBE": 0.25, "range": "0.88 eV, 185% of their mean size (0.12 eV without RPBE)", "signs": "differ, but only by RPBE's"}, "formation_energy_eV": {"reaction": "CH4(g) + H2O(g) + SiH4(g) + 3 HCl(g) → SiCl3OCH3* + 5 H2(g)", "rev-vdW-DF2": -2.71, "r²SCAN+rVV10": -2.79, "optB88-vdW": -2.98, "RPBE": -1.3, "range": "1.68 eV, 69% of their mean size (0.27 eV without RPBE)", "signs": "agree"}, "desorption": {"about": "Whole, by detailed balance with an ideal gas, assuming that every collision sticks with no barrier, on 15 sites a nm². It may react sooner. The adsorbate's atoms vibrate harmonically on a rigid slab, with imaginary modes and those under 50 cm⁻¹ raised to that, which understates the entropy of what is loosely bound.", "°C": [200, 300, 400], "rev-vdW-DF2_zero_point_change_on_adsorbing_eV": 0.01, "free_energy_of_adsorption_at_10_Pa_eV": {"rev-vdW-DF2": [0.79, 1.04, 1.29], "r²SCAN+rVV10": [0.79, 1.04, 1.29], "optB88-vdW": [0.66, 0.92, 1.17]}, "log10_rate_constant_per_s": {"rev-vdW-DF2": [12.2, 12.9, 13.4], "r²SCAN+rVV10": [12.2, 12.9, 13.4], "optB88-vdW": [10.9, 11.8, 12.5], "range": [1.3, 1.1, 0.9]}, "unbound_at_this_structure_or_too_weakly_bound_for_a_rate_in": ["RPBE"]}, "in_rev-vdW-DF2": {"bonded": "no bond to the slab", "bonds_to_the_slab_Å": "none, and the nearest contact is 3.06 Å", "own_bonds_Å": {"C1–H2": 1.1, "C1–H3": 1.1, "C1–H4": 1.1, "C1–O5": 1.44, "O5–Si6": 1.63, "Si6–Cl7": 2.05, "Si6–Cl8": 2.03, "Si6–Cl9": 2.04}, "bader_charge_e": -0.05, "bader_charges_e": {"C1": 0.46, "H2": 0.03, "H3": 0.03, "H4": 0.03, "O5": -1.36, "Si6": 2.97, "Cl7": -0.74, "Cl8": -0.74, "Cl9": -0.73}, "work_function_eV": {"clean": 4.98, "with_it": 4.86}, "largest_move_of_a_slab_atom_Å": 0.05, "wavenumbers_cm-1": "3i 17 23 32 40 45 90 102 137 162 169 215 276 315 428 576 601 773 1054 1136 1157 1425 1437 1439 2932 3007 3027", "poses_and_their_eV_above_it_on_the_structures_mesh": [["no bond to the slab", 0.0], ["no bond to the slab", 0.03], ["no bond to the slab", 0.06], ["no bond to the slab", 0.09]], "structure_Å": "C1 0.00 0.00 2.83; H2 0.38 0.82 2.21; H3 0.29 0.16 3.88; H4 0.41 -0.95 2.46; O5 -1.44 0.01 2.70; Si6 -2.42 -1.02 3.47; Cl7 -2.09 -2.95 2.85; Cl8 -4.32 -0.47 3.01; Cl9 -2.13 -0.93 5.49"}, "run_times": ["a search for a fragment's poses with the learned potential PET-MAD (96 atoms): 750 s on 16 vCPUs (Intel Xeon).", "relaxations with a learned potential, and not DFT (96 atoms): 36 s on one shared H100.", "rev-vdW-DF2 relaxation of a slab, 6 runs (87 to 96 atoms): 33 to 1,296 s each on 16 vCPUs (AMD EPYC, Intel Xeon).", "rev-vdW-DF2 single point on a slab, with a search for lower electronic states, 3 runs (87 to 96 atoms): 26 to 355 s each on 16 vCPUs (AMD EPYC).", "r²SCAN+rVV10 single point on a slab, with a search for lower electronic states, 2 runs (87 to 96 atoms): 167 to 448 s each on 16 vCPUs (AMD EPYC, Intel Xeon).", "optB88-vdW single point on a slab, with a search for lower electronic states, 2 runs (87 to 96 atoms): 56 to 63 s each on 16 vCPUs (AMD EPYC).", "RPBE single point on a slab, with a search for lower electronic states, 2 runs (87 to 96 atoms): 49 to 175 s each on 16 vCPUs (AMD EPYC, Intel Xeon).", "rev-vdW-DF2 force constants of an adsorbate by finite differences in the DFT code, 2 runs (96 atoms): 626 to 1,399 s each on 16 vCPUs (AMD EPYC, Intel Xeon)."]}